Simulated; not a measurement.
{"formula": "BaAu2SnSe3S", "space_group": "P1", "property": "orbital make-up of the electronic states", "method": {"name": "r²SCAN+rVV10, with Löwdin's projections of the states", "program": "our DFT code", "known_error": "In our tests on 61 crystals, our DFT code and VASP agreed within 0.05 eV on a centre and 1 point on a share nine times in ten, but another choice of orbitals often changes a share by 10 to 60% of itself, and typically moves a centre by 0.1 eV, or by 0.3 for an early metal's d and 0.7 for a metal's p."}, "notes": ["Our DFT code projects the states on free atoms' orbitals, made orthogonal by Löwdin's method, and our own script averages over energy, so counts and shares are approximate.", "A shell's centre is the mean energy of the middle 80% of its filled states, over all its element's atoms, and its marks are the means around their 10% and 90% points. Its count includes its share of the bonds, so a formally empty shell has one too.", "Energies are from the valence-band top, and states are counted down to −12 eV, or −17 for Ba 5p, Sn 5s, Sn 5p, Se 4p and S 3p. A shell may have gaps between its marks, so its centre is a mean and needn't be a level. Weight in a distant band can pull a mark far out, and the centre too.", "The shares of the highest filled and the lowest empty state are means over any states that are degenerate with them. Those within 0.3 eV can differ, since a flatter band nearby can outweigh that state.", "The rest of the states lies in shells that aren't named, such as most elements' outer s, or in no orbital, as between the atoms. Most metals' empty p shells aren't projected on, so their neighbours' counts and shares take in part of that weight.", "The empty d shell of Ba is projected on for the shares, and not for the counts.", "The d shell of Ba is wide enough to take in part of the neighbours' states, so its weight in the filled states can be too high.", "These states are calculated without spin–orbit coupling, which would split Au 5d, Ba 5p, Se 4p and Sn 5p."], "caution": "The crystal's structure or ground state is in some doubt; see the notes after the results.", "values": {"filled_shells": {"Ba 5p": {"electrons_per_atom": 6.0, "centre_eV": -13.52, "lower_mark_eV": -14.1, "upper_mark_eV": -13.0}, "Au 5d": {"electrons_per_atom": 9.6, "centre_eV": -3.54, "lower_mark_eV": -5.2, "upper_mark_eV": -1.8}, "Sn 5s": {"electrons_per_atom": 1.3, "centre_eV": -8.82, "lower_mark_eV": -14.4, "upper_mark_eV": -5.4}, "Sn 5p": {"electrons_per_atom": 2.0, "centre_eV": null, "lower_mark_eV": null, "upper_mark_eV": -2.4}, "Se 4p": {"electrons_per_atom": 4.7, "centre_eV": -3.19, "lower_mark_eV": -6.0, "upper_mark_eV": -1.4}, "S 3p": {"electrons_per_atom": 4.8, "centre_eV": -3.46, "lower_mark_eV": -6.2, "upper_mark_eV": -1.5}}, "shares_within_0.3_eV_of_the_valence_band_top_percent": {"Se 4p": 29, "Au 5d": 28, "S 3p": 8, "Sn 5p": 2, "Ba 5d": 1, "the rest": 32}, "shares_within_0.3_eV_of_the_conduction_band_bottom_percent": {"Se 4p": 30, "Sn 5s": 25, "Ba 5d": 12, "S 3p": 9, "Au 5d": 4, "Sn 5p": 1, "the rest": 19}, "shares_of_the_highest_filled_state_percent": {"Se 4p": 28, "Au 5d": 26, "S 3p": 8, "Sn 5p": 1, "the rest": 36}, "shares_of_the_lowest_empty_state_percent": {"Se 4p": 20, "Ba 5d": 18, "Sn 5s": 13, "Au 5d": 7, "S 3p": 5, "the rest": 36}}, "structure": {"cell": {"a": 6.632, "b": 6.685, "c": 6.706, "alpha": 103.27, "beta": 119.15, "gamma": 106.07}, "sites": [["Ba", "1a", 0, 0, 0], ["Au", "1a", 0.4979, 0.6773, 0.1761], ["Au", "1a", 0.5022, 0.3133, 0.837], ["Sn", "1a", 0.9932, 0.4906, 0.4942], ["Se", "1a", 0.0248, 0.4917, 0.8902], ["Se", "1a", 0.3996, 0.4912, 0.5414], ["Se", "1a", 0.9714, 0.8594, 0.4651], ["S", "1a", 0.6154, 0.1457, 0.1185]], "relaxed_in": "r²SCAN+rVV10", "starting_structure": "a calculated one from the Open Quantum Materials Database"}, "ground_state": {"method": "r²SCAN+rVV10", "program": "our DFT code", "energy_above_hull_meV_per_atom": 27, "magnetic_order": "none"}, "notes_on_the_results": {"notes": ["Part of Sn 5p lies far down, among the s bands, which pull its lower mark down to −13.7 eV, and can pull its centre too, which comes out at −6.13 eV, so neither is given as a value.", "The highest energy at which Ba 5p holds most of the states is −13.15 eV, with no empty range between that and the next filled states.", "The remaining notes are on the crystal's structure and ground state.", "At its size, the gap in r²SCAN+rVV10 is typically 20 to 40% too narrow, by our tests, and can be under half the real one."]}, "run_times": {"this_property": ["Our DFT code, r²SCAN+rVV10 single point with density of states, 2 runs (8 atoms, 180 k-points, 1,210-point k-mesh for the density of states): 93 s to 1.7 min each on 16 vCPUs (AMD EPYC).", "Of these, the runs added for the analysis of the shells (methods run: r²SCAN+rVV10) used 27 vCPU-minutes.", "Of these, the runs added for the analysis of the band edges (methods run: r²SCAN+rVV10) used 25 vCPU-minutes.", "A calculation may also rest on runs that weren't added for it."]}}